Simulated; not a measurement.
{"formula": "Th(TeO3)2", "space_group": "P2_1/c", "property": "band gap", "method": {"name": "HSE06, without phonons or spin–orbit coupling, but for the values that name the coupling", "program": "dft", "known_error": "In our tests on crystals other than halides to which it gave 4 to 6 eV, HSE06 missed 14 measured band gaps by 0.4 eV on average, nearly always too narrow, and 28 edges of absorption by as much, either way."}, "notes": ["HSE06's band edges were sought on its k-mesh, at points where the ground state's bands lie at or near their edges, and where its own levels pointed to a narrower gap. So a place that symmetry doesn't fix is usually taken from those bands, and is only rough.", "The change that spin–orbit coupling makes to the gap is from HSE06 made self-consistent with it.", "Coordinates of k are in the reciprocal axes of the conventional cell."], "values": {"band_gap_eV": 5.03, "gap_type": "indirect, but nearly direct", "valence_top_at": "Γ", "conduction_bottom_at": "near k = (0.25, 0, −0.05)", "least_direct_gap_eV": 5.06, "least_direct_gap_at": "near k = (0.19, 0, −0.07)", "band_gap_with_spin_orbit_eV": 4.97, "gap_type_with_spin_orbit": "indirect", "least_direct_gap_with_spin_orbit_eV": 5.0}, "structure": {"cell": {"a": 7.228, "b": 11.294, "c": 8.701, "beta": 124.44}, "sites": [["Th", "4e", 0.2497, 0.0928, 0.0086], ["Te", "4e", 0.2231, 0.074, 0.4576], ["Te", "4e", 0.3014, 0.7222, 0.5654], ["O", "4e", 0.0306, 0.0194, 0.707], ["O", "4e", 0.0716, 0.2192, 0.3967], ["O", "4e", 0.1147, 0.5979, 0.5473], ["O", "4e", 0.3468, 0.0984, 0.3182], ["O", "4e", 0.4625, 0.7478, 0.3205], ["O", "4e", 0.4926, 0.5994, 0.5838]], "relaxed_in": "r²SCAN", "starting_structure": "a calculated one from the Materials Project"}, "ground_state": {"method": "r²SCAN", "program": "dft", "energy_above_hull_meV_per_atom": 0, "band_gap_eV": 4.19, "band_gap_with_spin_orbit_eV": 4.11, "magnetic_order": "none"}, "notes_on_the_results": {"notes": ["At their nearest, the two edges' k-points lie 0.24 Å⁻¹ apart."]}, "run_times": {"this_property": ["HSE06 single point with band energies, 2 runs (36 atoms): 32 s (8 k-points, bands at 2 k-points) and 61 s (12 k-points, bands at 8 k-points) on 16 vCPUs (AMD EPYC).", "HSE06+SOC single point with band energies (36 atoms, 8 k-points, bands at 2 k-points): 2.6 min on 32 vCPUs (AMD EPYC).", "Together these used 1.8 vCPU-hours."]}}